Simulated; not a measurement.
{"formula": "Pd9Pt2Sb", "space_group": "P4/mmm", "property": "Bader charges", "method": {"name": "r²SCAN, with Bader's analysis of the density", "program": "our DFT code", "known_error": "In our tests on over 100 crystals, our DFT code's and VASP's mean charges of an element differed by 0.01 e in the median, and by about 0.3 e at most, in perchlorates, where our DFT code's match a calculation with all the electrons."}, "notes": ["Sites are numbered by element in the order of the structure's list, and are given only where an element's atoms differ by 0.05 e or more.", "A Bader charge is not an oxidation state: in a salt it's usually smaller, and in an alloy it also counts how the atoms share the space.", "Our own script averages the atoms' charges, and gives any maximum of the density on a bond between two like atoms of a non-metal or metalloid to those atoms.", "Electrons between the atoms, as in an electride, count as an atom's unless the density has a maximum there.", "The values leave out spin–orbit coupling.", "The remaining notes are on the crystal's structure and ground state.", "The magnetic orders were compared without spin–orbit coupling, which is strong on Pt, and can change which is lowest."], "caution": "The crystal's structure or ground state is in some doubt; see the notes after the results.", "structure": {"cell": {"a": 3.973, "c": 11.686}, "sites": [["Pd", "1a", 0, 0, 0], ["Pd", "2e", 0, 0.5, 0.5], ["Pd", "2g", 0, 0, 0.3341], ["Pd", "4i", 0, 0.5, 0.1685], ["Pt", "2h", 0.5, 0.5, 0.3384], ["Sb", "1c", 0.5, 0.5, 0]], "relaxed_in": "r²SCAN", "starting_structure": "a calculated one from the Alexandria database"}, "values": {"mean_charges_e": {"Pd": -0.02, "Pt": -0.25, "Sb": 0.71}, "charges_of_unlike_sites_e": {"Pd1": -0.19, "Pd2": 0.09, "Pd3": 0.06, "Pd4": -0.08}, "mean_basin_volumes_Å3": {"Pd": 14.8, "Pt": 17.2, "Sb": 16.4}}, "ground_state": {"method": "r²SCAN", "program": "our DFT code", "energy_above_hull_meV_per_atom": 25, "magnetic_order": "antiferromagnetic", "kind_of_order_is_decided_in_this_method": false}, "notes_on_the_results": {"notes": ["The remaining notes are on the crystal's structure and ground state.", "The magnetic order is undecided, since the lowest states are too close to rank with confidence. DFT often gives a metal weak moments that the real one lacks, so this one's may not be real.", "Spin–orbit coupling takes the ground state's density of states at the Fermi level from 0.99 to 1.22 per eV per atom. So large a change may come from a sharp peak, and is then unreliable.", "Spin–orbit coupling takes the ground state's largest spin moment from 0.33 to 0.07 μB."]}, "run_times": {"this_property": ["Our DFT code, r²SCAN single point with Bader charges (24 atoms, 324 k-points, spin-polarised): 44 s on 16 vCPUs (AMD EPYC)."]}}